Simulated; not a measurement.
{"formula": "CoAl2Cr3S8", "space_group": "R3m", "property": "infrared spectrum", "method": {"name": "r²SCAN, from the harmonic vibrations at Γ and the Born charges, with those charges from Berry phases, and with the electronic permittivity in HSE06", "program": "dft", "known_error": "In our tests of r²SCAN on 200 measured infrared and Raman lines of 41 crystals, half of the frequencies were within 1.6% and nine in ten within 7%, soft ones worst, but no intensity was compared with a measurement; none of those tests was on a magnet."}, "notes": ["In our tests HSE06's electronic permittivity was 5% below the measured one in MnO, and 7 to 25% below PBEsol+U's in four oxides.", "By symmetry, the optical modes are 10A1 + 13E, seen in both Raman and infrared spectra; and 3A2, seen in neither.", "Only a few kinds of bond are examined in naming a mode's motion, so it may also stretch others.", "The lines are at their harmonic, transverse frequencies. Stability away from Γ wasn't calculated. Intensities are areas, averaged over directions and for a mole of the formula as it's written. A relative one has the largest as 100, and is null where symmetry forbids the line. Brackets give the direction of the field that is absorbed. Only the main shares of the kinetic energy are given.", "The remaining notes are on the crystal's structure and ground state.", "r²SCAN's large moments can open a gap in a chalcogenide or pnictide of Fe, Co or Ni that is really a metal, as FeSe is, though a real gap may also be over twice as wide.", "r²SCAN can choose the wrong magnetic order, or give one to a crystal that really has none."], "structure": {"cell": {"a": 7.009, "c": 17.327}, "sites": [["Co", "3a", 0, 0, 0], ["Al", "3a", 0, 0, 0.2532], ["Al", "3a", 0, 0, 0.6356], ["Cr", "9b", 0.1706, 0.8294, 0.4605], ["S", "3a", 0, 0, 0.3851], ["S", "3a", 0, 0, 0.8689], ["S", "9b", 0.1586, 0.8414, 0.7156], ["S", "9b", 0.1777, 0.8223, 0.2107]], "relaxed_in": "r²SCAN", "starting_structure": "a calculated one, made by putting other elements into a structure from the Materials Project or the Crystallography Open Database and relaxing it with the learned potential PET-OMat"}, "values": {"infrared_active_lines": 23, "strongest_line_cm-1": 413, "its_intensity_km_per_mol": 1466, "total_intensity_km_per_mol": 5673, "highest_polar_longitudinal_frequency_cm-1": 456, "lines": [{"frequency_cm-1": 132, "symmetry": "E (⊥ c)", "relative_intensity": 0, "raman_active": true, "kinetic_energy": "Co 59%, S 23%, Cr 17%"}, {"frequency_cm-1": 140, "symmetry": "E (⊥ c)", "relative_intensity": 0, "raman_active": true, "kinetic_energy": "Cr 41%, S 41%, Al 17%"}, {"frequency_cm-1": 142, "symmetry": "A2", "relative_intensity": null, "raman_active": false, "kinetic_energy": "Cr 62%, S 38%"}, {"frequency_cm-1": 158, "symmetry": "A1 (∥ c)", "relative_intensity": 0, "raman_active": true, "kinetic_energy": "Co 58%, S 26%"}, {"frequency_cm-1": 174, "symmetry": "E (⊥ c)", "relative_intensity": 0, "raman_active": true, "kinetic_energy": "S 46%, Al 29%"}, {"frequency_cm-1": 180, "symmetry": "A1 (∥ c)", "relative_intensity": 0, "raman_active": true, "kinetic_energy": "S 44%, Al 42%"}, {"frequency_cm-1": 202, "symmetry": "E (⊥ c)", "relative_intensity": 0, "raman_active": true, "kinetic_energy": "Cr 48%, S 30%, Al 22%"}, {"frequency_cm-1": 223, "symmetry": "E (⊥ c)", "relative_intensity": 0, "raman_active": true, "kinetic_energy": "S 86%"}, {"frequency_cm-1": 237, "symmetry": "A2", "relative_intensity": null, "raman_active": false, "kinetic_energy": "S 99%"}, {"frequency_cm-1": 245, "symmetry": "E (⊥ c)", "relative_intensity": 0, "raman_active": true, "kinetic_energy": "S 97%"}, {"frequency_cm-1": 264, "symmetry": "E (⊥ c)", "relative_intensity": 21, "raman_active": true, "kinetic_energy": "S 63%, Cr 17%"}, {"frequency_cm-1": 267, "symmetry": "A1 (∥ c)", "relative_intensity": 14, "raman_active": true, "kinetic_energy": "S 41%, Cr 38%, Co 17%"}, {"frequency_cm-1": 309, "symmetry": "A2", "relative_intensity": null, "raman_active": false, "kinetic_energy": "S 64%, Cr 36%"}, {"frequency_cm-1": 309, "symmetry": "E (⊥ c)", "relative_intensity": 12, "raman_active": true, "kinetic_energy": "S 66%, Cr 27%"}, {"frequency_cm-1": 311, "symmetry": "A1 (∥ c)", "relative_intensity": 0, "raman_active": true, "kinetic_energy": "Cr 64%, S 28%"}, {"frequency_cm-1": 313, "symmetry": "E (⊥ c)", "relative_intensity": 0, "raman_active": true, "kinetic_energy": "S 73%"}, {"frequency_cm-1": 315, "symmetry": "A1 (∥ c)", "relative_intensity": 7, "raman_active": true, "kinetic_energy": "S 76%, Al 16%"}, {"frequency_cm-1": 320, "symmetry": "E (⊥ c)", "relative_intensity": 35, "raman_active": true, "kinetic_energy": "S 68%, Cr 17%"}, {"frequency_cm-1": 329, "symmetry": "E (⊥ c)", "relative_intensity": 59, "raman_active": true, "kinetic_energy": "S 62%, Cr 37%"}, {"frequency_cm-1": 343, "symmetry": "A1 (∥ c)", "relative_intensity": 47, "raman_active": true, "kinetic_energy": "S 53%, Al 32%", "motion": "stretches Al–S"}, {"frequency_cm-1": 376, "symmetry": "A1 (∥ c)", "relative_intensity": 5, "raman_active": true, "kinetic_energy": "S 70%, Cr 27%", "motion": "stretches Co–S"}, {"frequency_cm-1": 392, "symmetry": "E (⊥ c)", "relative_intensity": 10, "raman_active": true, "kinetic_energy": "S 53%, Cr 23%, Al 22%", "motion": "stretches Al–S and Co–S"}, {"frequency_cm-1": 392, "symmetry": "A1 (∥ c)", "relative_intensity": 1, "raman_active": true, "kinetic_energy": "S 98%"}, {"frequency_cm-1": 400, "symmetry": "A1 (∥ c)", "relative_intensity": 0, "raman_active": true, "kinetic_energy": "S 70%, Al 21%", "motion": "stretches Al–S"}, {"frequency_cm-1": 413, "symmetry": "E (⊥ c)", "relative_intensity": 100, "raman_active": true, "kinetic_energy": "Al 56%, S 43%", "motion": "stretches Al–S"}, {"frequency_cm-1": 415, "symmetry": "A1 (∥ c)", "relative_intensity": 73, "raman_active": true, "kinetic_energy": "Al 54%, S 45%", "motion": "stretches Al–S"}]}, "ground_state": {"method": "r²SCAN", "program": "dft", "energy_above_hull_meV_per_atom": 0, "magnetic_order": "antiferromagnetic"}, "notes_on_the_results": {"notes": ["The Born charges, as means over directions and each element's atoms, are −0.22 for Co, 3.16 for Al, 2.36 for Cr and −1.65 for S. A line's dipole needn't follow from the mean Born charges, since their principal values run from 2.34 to 4.37 for Al, from 1.88 to 3.13 for Cr and from −2.90 to −0.23 for S."]}, "run_times": {"this_property": ["r²SCAN finite-difference Γ-point phonons with their ground state (28 atoms, 108 k-points, spin-polarised): 34 min on 16 vCPUs (Intel Xeon).", "r²SCAN single point with Berry-phase polarisation, 23 runs (28 atoms, 6×6×6 k-mesh, spin-polarised): 49 s to 7.0 min each on 16 vCPUs, summing to 84 min.", "HSE06 single point (28 atoms, 25 k-points, spin-polarised): 74 s on 16 vCPUs (Intel Xeon).", "HSE06 DFPT permittivity and Born charges with their ground state (28 atoms, 25 k-points, further k-points of its own for the field's response, spin-polarised): 14 min on 32 vCPUs (Intel Xeon).", "Together these used 39 vCPU-hours."]}}